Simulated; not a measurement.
{"formula": "Ca2VO4Cl", "space_group": "Pbcm", "property": "point defect", "of": {"defect": "S on Cl's site"}, "method": {"name": "HSE06 supercell at one k-point, with the atoms held where r²SCAN left them after a search in PBEsol, and corrected for its size", "program": "VASP 6.6.1, with our DFT code for the band gap and the permittivities, and pydefect 0.10.1 for the correction"}, "notes": ["Charges from +3 to −1 were calculated, in a supercell of 64 atoms whose images lie 9.5 Å apart. There, at one mean-value k-point, away from Γ, VASP relaxed 16 defect structures with PBEsol, and then, with r²SCAN, the best at each charge that the defect held. A relaxation stops, often at its first step in the second functional, once it is predicted to gain under 4 meV more in the first or 8 meV in the second, and that gain is counted. One that runs out of steps may have up to 50 meV left. The size correction (after Kumagai and Oba) uses a static permittivity of 8.7 to 11.1 by axis.", "Only the nearest neighbours are listed, so longer bonds may be left out.", "The remaining notes are on the crystal's structure and ground state.", "In our tests on thirteen oxides of pentavalent V, the gap in r²SCAN was from 13% narrower than the measured one to 30% wider, and more often wider."], "caution": "Some of these results are doubtful; see the notes after them.", "values": {"host_band_gap_eV": 4.93, "stable_charges": [3, 2, 1, 0, -1], "transition_levels": [{"charges": "+3/+2", "above_valence_band_eV": 0.98, "below_conduction_band_eV": 3.95}, {"charges": "+2/+1", "above_valence_band_eV": 1.03, "below_conduction_band_eV": 3.9}, {"charges": "+1/0", "above_valence_band_eV": 2.01, "below_conduction_band_eV": 2.92}, {"charges": "0/-1", "above_valence_band_eV": 2.79, "below_conduction_band_eV": 2.14}]}, "structure": {"cell": {"a": 6.291, "b": 7.13, "c": 11.036}, "sites": [["Ca", "4c", 0.1207, 0.25, 0], ["Ca", "4d", 0.3603, 0.528, 0.25], ["V", "4c", 0.6258, 0.25, 0], ["O", "8e", 0.2107, 0.5651, 0.0286], ["O", "8e", 0.464, 0.231, 0.624], ["Cl", "4d", 0.0146, 0.808, 0.25]], "relaxed_in": "r²SCAN", "starting_structure": "a measured one from the Crystallography Open Database"}, "ground_state": {"method": "r²SCAN", "program": "our DFT code", "energy_above_hull_meV_per_atom": 0, "magnetic_order": "none"}, "notes_on_the_results": {"notes": ["VASP then ran HSE06 on five of the defect's structures and on the perfect cell, with the atoms held. Those are the states that were stable in r²SCAN or might become so, and the hybrid hasn't tested any other charge. The valence-band top is the perfect cell's highest level, moved by r²SCAN's step from its k-point to the true top, and the gap of 4.9 eV is HSE06's by our DFT code.", "As the Fermi level rises through the gap, the defect's charge goes from +3 to +2, then +1, then 0, then −1. (+3/+2) lies 0.98 eV above the valence-band top and 3.95 eV below the conduction-band bottom. (+2/+1) lies 1.03 eV above the valence-band top and 3.90 eV below the conduction-band bottom. (+1/0) lies 2.01 eV above the valence-band top and 2.92 eV below the conduction-band bottom. (0/−1) lies 2.79 eV above the valence-band top and 2.14 eV below the conduction-band bottom.", "Counting from the valence-band top, the study from r²SCAN's energies, in the same gap, has (+3/+2) at 0.71 eV; (+2/+1) at 1.06 eV; (+1/0) at 1.75 eV; (0/−1) at 2.72 eV.", "At a charge of −1, it has 4 Ca at 2.77 to 2.81 Å and 8 O at 3.31 to 3.44 Å, where Cl had 4 Ca at 2.83 to 2.95 Å and 8 O at 3.24 to 3.43 Å. At a charge of 0, with one unpaired electron and 85% of the atoms' spin on one S, it has 4 Ca at 2.88 to 2.94 Å, 8 O at 3.27 to 3.47 Å and 2 Cl at 3.33 to 3.50 Å, where Cl had 4 Ca at 2.83 to 2.95 Å, 8 O at 3.24 to 3.43 Å and 1 Cl at 3.57 Å. At a charge of +1, it has 1 Cl at 2.09 Å, 4 Ca at 2.90 to 2.98 Å and 8 O at 3.28 to 3.51 Å, where Cl had 4 Ca at 2.83 to 2.95 Å and 8 O at 3.24 to 3.43 Å, and one Cl atom has moved 1.9 Å towards the defect's site. At a charge of +2, with one unpaired electron and 60% of the atoms' spin on one S, it has 4 O at 1.66 to 3.57 Å, where Cl had 4 Ca at 2.83 to 2.95 Å and 8 O at 3.24 to 3.43 Å (of which 4 Ca are now 3.18 to 4.03 Å away and 4 O are now 3.65 to 4.28 Å away), and lies 1.2 Å off the site, and one O atom has moved 1.0 Å towards the defect's site. At a charge of +3, it has 5 O at 1.62 to 3.55 Å and 1 Cl at 2.06 Å, where Cl had 4 Ca at 2.83 to 2.95 Å and 8 O at 3.24 to 3.43 Å (of which 4 Ca are now 3.38 to 4.08 Å away and 3 O are now 4.08 to 4.34 Å away), and lies 1.5 Å off the site, and one O atom has moved 1.1 Å towards the defect's site.", "The charge +2 is stable by only 0.03 eV, which is within this method's error, so it may not be stable at all. In the study in r²SCAN, the last hole at a charge of +3 is bound hardly more deeply, if at all, than one that traps itself in the perfect crystal, which gains 0.81 eV with its self-interaction avoided. So it may belong or pass to the host, and that charge may not be stable. In such a compound of V, HSE06's gap may be too wide as well as too narrow, and the levels' depths err with it."], "on_the_method": {"known_error": "Only two deep acceptors' levels were checked, which were 0.06 and 0.13 eV deeper than measured."}}, "run_times": {"this_property": ["Our DFT code, r²SCAN single point (32 atoms, 24 k-points): 44 s on 4 vCPUs (Intel Xeon).", "Our DFT code, HSE06 single point with band energies (32 atoms, 12 k-points, bands at 1 k-point): 3.4 min on 16 vCPUs (Intel Xeon).", "Our DFT code, r²SCAN single point with band energies (32 atoms, 54 k-points, bands at 4 k-points): 11 s on 16 vCPUs (Intel Xeon).", "Our DFT code, r²SCAN DFPT Γ-point phonons, permittivity and Born charges with their ground state (32 atoms, 24 k-points, further k-points of its own for the field's response): 2.1 min on 16 vCPUs (Intel Xeon).", "pydefect, finite-size charge corrections, 21 runs: 2 to 3 s each on 4 vCPUs (AMD EPYC), summing to 47 s.", "Its runs, timed or not, include those on the perfect crystal, and the semilocal search for the defect's structures."]}}